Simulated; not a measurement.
{"step": "CH3CO* → CH3* + CO*", "face": "Ru(0001)", "about": "Part of a network of reactions for the thermal atomic layer deposition of Ru on itself. The slab was cut from the crystal at rev-vdW-DF2's lattice (a = 2.711, c = 4.276 Å), and is 6.4 Å thick, with its lowest 50% of atoms held. In rev-vdW-DF2's tests of this slab with Cl, CO and an adatom, a finer k-mesh than the energies' moved an energy of adsorption by up to 0.01 eV (0.5%), a wider cell (where the site was the same) by 0.01 eV (0.6%), and more held layers by 0.07 eV (3.3%), where the percentages are of those energies' mean size.", "method": "Plane-wave PAW DFT in our DFT code. rev-vdW-DF2 made the structures and vibrations, from starts that learned potentials proposed, and r²SCAN+rVV10, optB88-vdW and RPBE are single points on those structures. optB88-vdW is close kin to rev-vdW-DF2, so their agreement shows little, and RPBE has no dispersion, so it binds large fragments too weakly. A star marks what is adsorbed. Each fragment is alone in its cell on a clean face, where a film that grows is crowded and rough. Energies are electronic, with no zero-point energy unless they say so. The slab is Ru64, with its lowest 32 atoms held, in a cell of 1.02 nm² by 22.5 Å, with a dipole correction. Its k-mesh is 2×2 shifted for structures and 3×3 shifted for energies, which are extrapolated from a Gaussian smearing of 0.2 eV. Each energy had a search for lower electronic states. rev-vdW-DF2's also tested for a magnet, and the other methods have spin only where it found one. Wavenumbers are with the slab held still, so by the reduced mass the stretch of a bond to one of its atoms is too low, by up to about half where that atom is much the lighter. Reactants and products are each at their lowest found, and apart, from runs that aren't among those timed here. Atoms count as bonded within 1.22 times the sum of their covalent radii plus 0.1 Å, and hollows of different stacking aren't told apart.", "search": "The learned potential PET-MAD began 18 scans and 40 guesses with the bonds half made, and refined the lowest, which it also tried at 24 other places. Another learned potential climbed from 32 copies of the lowest tops. DFT tried 4 of the lowest paths, and a lower one may exist. Moves between sites and conformers are taken to be faster than the step. One calculator jumped between all these structures, which is the likely cause of any warning on its trajectory's energy.", "known_errors": ["Against 15 barriers of small molecules on Ru, Rh, Ir and NiAl, derived from measurements (three are those of functionals that match molecular beams, one of them RPBE), the mean absolute error was 0.41 eV (46% of the mean size) in rev-vdW-DF2, 0.50 (55%) in r²SCAN+rVV10, 0.35 (39%) in optB88-vdW and 0.16 (18%) in RPBE. On average rev-vdW-DF2 put the 7 from the gas 0.56 eV (77%) too low, the 5 splittings on the surface 0.29 eV (31%) too low and the 3 recombinations 0.28 eV (22%) too high. In rev-vdW-DF2, 29 differences between them of over 0.2 eV (0.87 on average) were 58% off, and 86% had the right sign. So rev-vdW-DF2 missed our pass mark (0.2 eV and 25%, with differences under 50% off and 85% right in sign). RPBE met it. Trends between faces are barely tested. No measured case had a halogen, a precursor or a large ligand, or was on Mo or a silicide.", "A random 162 steps were searched again on PET-MAD alone, about three times as hard and from another seed. In rev-vdW-DF2 its top was over 0.1 eV lower (about 14% of a typical barrier) in 24, and that much higher in 11. Only 10 of the lower ones were converged saddles that lead to the products, and those were at most 0.5 eV lower.", "As a test of the program alone, VASP made r²SCAN+rVV10 single points on the same structures for 1099 steps of smaller fragments without spin. Its barriers differed from our DFT code's by a mean 0.004 eV (0.6% of their mean size), and by at most 0.03."], "outcome": "The top is a saddle that was converged on DFT's forces, with a negative curvature along its mode. DFT relaxations from its two sides gave the structures before and after it. Those could stop at 0.05 eV/Å, so either may be a shelf and no true minimum.", "top_above_the_reactants_eV": {"rev-vdW-DF2": 0.88, "r²SCAN+rVV10": 0.83, "optB88-vdW": 0.96, "RPBE": 1.06, "range": "0.23 eV, 25% of their mean size (0.13 eV without RPBE)"}, "reaction_energy_eV": {"rev-vdW-DF2": -0.68, "r²SCAN+rVV10": -0.8, "optB88-vdW": -0.6, "RPBE": -0.65, "range": "0.20 eV, 29% of their mean size (0.20 eV without RPBE)", "signs": "agree"}, "rates": {"about": "By transition-state theory, at kT/h over the highest in free energy of the top and the two sides, with no tunnelling, diffusion or count of equivalent paths. Where two fragments meet, a constant is per site, and is to be multiplied by both coverages. The adsorbate's atoms vibrate harmonically on a rigid slab, with imaginary modes and those under 50 cm⁻¹ raised to that, which understates the entropy of what is loosely bound.", "°C": [200, 300, 400], "forward": {"rev-vdW-DF2_zero_point_change_to_the_top_eV": -0.09, "rev-vdW-DF2_prefactor_over_the_top_at_300_°C_per_s": "1.2e+12", "log10_rate_constant_per_s": {"rev-vdW-DF2": [3.6, 5.1, 6.2], "r²SCAN+rVV10": [4.1, 5.5, 6.6], "optB88-vdW": [2.7, 4.4, 5.6], "RPBE": [1.7, 3.6, 4.9], "range": [2.4, 1.9, 1.7], "range_without_RPBE": [1.4, 1.1, 1.0]}}, "backward": {"rev-vdW-DF2_zero_point_change_to_the_top_eV": 0.03, "rev-vdW-DF2_prefactor_over_the_top_at_300_°C_per_s": "1.3e+12", "log10_rate_constant_per_s": {"rev-vdW-DF2": [-4.8, -1.9, 0.2], "r²SCAN+rVV10": [-5.6, -2.5, -0.3], "optB88-vdW": [-4.8, -1.8, 0.2], "RPBE": [-6.3, -3.1, -0.9], "range": [1.5, 1.3, 1.1], "range_without_RPBE": [0.8, 0.7, 0.5]}}}, "in_rev-vdW-DF2": {"apart": {"CH3CO*": "C to 1 Ru; O to 1 Ru", "CH3*": "C to 3 Ru", "CO*": "C to 1 Ru"}, "along_the_path": {"before": {"eV_against_the_top_on_the_structures_mesh": -0.64, "parting_C1–C5_Å": 1.5, "bonded": "C to 1 Ru; H to 1 Ru; C to 3 Ru; O to 1 Ru"}, "top": {"eV_against_the_top_on_the_structures_mesh": 0.0, "parting_C1–C5_Å": 1.91, "bonded": "C to 1 Ru; C to 3 Ru; O to 1 Ru"}, "after": {"eV_against_the_top_on_the_structures_mesh": -1.46, "parting_C1–C5_Å": 3.23, "bonded": "C to 3 Ru (×2)"}}, "at_the_top": {"bonds_to_the_slab_Å": {"C1–Ru(s)": [2.33], "C5–Ru(s)": [2.03, 2.07, 2.23], "O6–Ru(s)": [2.2]}, "own_bonds_Å": {"C1–H2": 1.09, "C1–H3": 1.1, "C1–H4": 1.1, "C1–C5": 1.91, "C5–O6": 1.26}, "bader_charge_e": -0.61, "bader_charges_e": {"C1": -0.17, "H2": 0.05, "H3": 0.06, "H4": 0.04, "C5": 0.46, "O6": -1.05}, "work_function_eV": {"clean": 5.3, "with_it": 5.09}, "d_band_centre_of_the_bonded_atoms_when_clean_eV": -1.46, "largest_move_of_a_slab_atom_Å": 0.13, "wavenumbers_cm-1": "444i 110 167 196 213 311 324 384 434 758 794 1166 1329 1360 1383 2891 3001 3082", "structure_Å": "C1 0.00 0.00 2.43; H2 -0.98 0.08 2.92; H3 0.72 -0.56 3.05; H4 0.45 0.99 2.26; C5 -0.20 -1.61 1.42; O6 -1.00 -2.32 2.10; Ru(s) -0.29 -0.04 0.12; Ru(s) 1.14 -2.45 0.08; Ru(s) -1.70 -2.48 0.02"}}, "run_times": ["a search for a fragment's poses with the learned potential PET-MAD (70 atoms): 197 s on 16 vCPUs (AMD EPYC).", "a search for a step's saddles with the learned potential PET-MAD (70 atoms): 778 s on 16 vCPUs (AMD EPYC).", "rev-vdW-DF2 search for a saddle and its ends in our DFT code, with the learned potential PET-MAD choosing the steps, 2 runs (70 atoms): 319 to 724 s each on 16 vCPUs (AMD EPYC).", "rev-vdW-DF2 relaxation of a slab in our DFT code (64 atoms): 29 s on 16 vCPUs (AMD EPYC).", "rev-vdW-DF2 single point on a slab in our DFT code, with a search for lower electronic states, 3 runs (64 to 70 atoms): 16 to 310 s each on 16 vCPUs (AMD EPYC).", "r²SCAN+rVV10 single point on a slab in our DFT code, with a search for lower electronic states, 2 runs (64 to 70 atoms): 130 to 140 s each on 16 vCPUs (AMD EPYC).", "optB88-vdW single point on a slab in our DFT code, with a search for lower electronic states, 2 runs (64 to 70 atoms): 32 to 65 s each on 16 vCPUs (AMD EPYC).", "RPBE single point on a slab in our DFT code, with a search for lower electronic states, 2 runs (64 to 70 atoms): 24 to 38 s each on 16 vCPUs (AMD EPYC).", "searches for saddles and their ends with a learned potential, and not DFT (70 atoms): 18 s on one shared H100.", "rev-vdW-DF2 force constants of an adsorbate by finite differences in our DFT code (70 atoms): 426 s on 16 vCPUs (AMD EPYC)."]}